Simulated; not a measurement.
{"formula": "Ti2Fe5SiB2", "space_group": "P4/mbm", "property": "orbital make-up of the electronic states", "method": {"name": "r²SCAN, with Löwdin's projections of the states", "program": "our DFT code", "known_error": "In our tests on 61 crystals, our DFT code and VASP agreed within 0.05 eV on a centre and 1 point on a share nine times in ten, but another choice of orbitals often changes a share by 10 to 60% of itself, and typically moves a centre by 0.1 eV, or by 0.3 for an early metal's d and 0.7 for a metal's p."}, "notes": ["Our DFT code projects the states on free atoms' orbitals, made orthogonal by Löwdin's method, and our own script averages over energy, so counts and shares are approximate.", "A shell's centre is the mean energy of the middle 80% of its filled states, over all its element's atoms, and its marks are the means around their 10% and 90% points. Its count includes its share of the bonds, so a formally empty shell has one too.", "Energies are from the Fermi level, and states are counted down to −12 eV, or −17 for Ti 3d, Si 3p and B 2p. A shell may have gaps between its marks, so its centre is a mean and needn't be a level. Weight in a distant band can pull a mark far out, and the centre too.", "Densities of states are of both spins, and are converged to about 5%, except beside narrow peaks and in dips. Those at the Fermi level are averaged over about 0.1 eV, so beside a steep edge they take in its tail.", "The rest of the states lies in shells that aren't named, such as most elements' outer s, or in no orbital, as between the atoms. Most metals' empty p shells aren't projected on, so their neighbours' counts and shares take in part of that weight.", "The remaining notes are on the crystal's structure and ground state.", "r²SCAN puts the magnetic metals Cr, Fe and Co too low in energy beside many of their compounds, so one that has been made can seem unstable, most of all where that element is among its competing phases.", "r²SCAN can give a metal moments that are too large, or that the real one lacks, and can choose the wrong order."], "values": {"filled_shells": {"Ti 3d": {"electrons_per_atom": 2.9, "centre_eV": -2.24, "lower_mark_eV": -5.3, "upper_mark_eV": -0.6}, "Fe 3d": {"electrons_per_atom": 7.0, "centre_eV": -2.03, "lower_mark_eV": -4.4, "upper_mark_eV": -0.6}, "Si 3p": {"electrons_per_atom": 3.0, "centre_eV": -4.37, "lower_mark_eV": -7.4, "upper_mark_eV": -1.9}, "B 2p": {"electrons_per_atom": 2.7, "centre_eV": -4.17, "lower_mark_eV": -6.5, "upper_mark_eV": -1.9}}, "states_at_the_fermi_level_per_eV_per_atom": 0.32, "mean_states_per_eV_per_atom_in_ranges_from_the_fermi_level": {"−1.5 to 0 eV": 1.22, "−0.3 to 0 eV": 0.57, "0 to 0.3 eV": 0.31, "0 to 1.5 eV": 0.6}, "shares_at_the_fermi_level_percent": {"Fe 3d": 76, "Ti 3d": 11, "B 2p": 3, "Si 3p": 1, "the rest": 8}, "states_at_the_fermi_level_per_eV_per_atom_of_its_element": {"Ti 3d": 0.18, "Fe 3d": 0.49, "Si 3p": 0.04, "B 2p": 0.05}}, "structure": {"cell": {"a": 8.449, "c": 2.854}, "sites": [["Ti", "4g", 0.1756, 0.6756, 0], ["Fe", "2c", 0, 0.5, 0.5], ["Fe", "8j", 0.0673, 0.2135, 0.5], ["Si", "2a", 0, 0, 0], ["B", "4g", 0.3771, 0.8771, 0]], "relaxed_in": "r²SCAN", "starting_structure": "a calculated one from the Alexandria database"}, "ground_state": {"method": "r²SCAN", "program": "our DFT code", "energy_above_hull_meV_per_atom": 154, "magnetic_order": "antiferromagnetic"}, "notes_on_the_results": {"notes": ["Within 1.5 eV of the Fermi level the density of states, per eV and atom and averaged over about 0.1 eV, is highest (1.83) at −1.30 eV. It stays above half of that from −2.12 to −0.28 eV, which reaches beyond those 1.5 eV. Within 1.5 eV of the Fermi level it is lowest (0.18) at +0.30 eV."]}, "run_times": {"this_property": ["Our DFT code, r²SCAN single point with density of states (40 atoms, 150 k-points, 768-point k-mesh for the density of states, spin-polarised): 3.5 min on 16 vCPUs (AMD EPYC)."]}}